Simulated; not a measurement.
{"formula": "BiGaV2S6", "space_group": "P2_1/m", "property": "Bader charges", "method": {"name": "r²SCAN+rVV10, with Bader's analysis of the density", "program": "our DFT code", "known_error": "In our tests on over 100 crystals, our DFT code's and VASP's mean charges of an element differed by 0.01 e in the median, and by about 0.3 e at most, in perchlorates, where our DFT code's match a calculation with all the electrons."}, "notes": ["Sites are numbered by element in the order of the structure's list, and are given only where an element's atoms differ by 0.05 e or more.", "A Bader charge is not an oxidation state: in a salt it's usually smaller, and in an alloy it also counts how the atoms share the space.", "Our own script averages the atoms' charges, and gives any maximum of the density on a bond between two like atoms of a non-metal or metalloid to those atoms.", "The values leave out spin–orbit coupling.", "The remaining notes are on the crystal's structure and ground state.", "Without spin–orbit coupling, the gap in r²SCAN+rVV10 of a compound of Pb, Bi or Po can be far wider than the real one, as it is in PbTe and Bi₂Te₃.", "r²SCAN+rVV10 can choose the wrong magnetic order, or give one to a crystal that really has none."], "caution": "The crystal's structure or ground state is in some doubt; see the notes after the results.", "structure": {"cell": {"a": 10.859, "b": 3.637, "c": 11.417, "beta": 114.87}, "sites": [["Bi", "2e", 0.0773, 0.25, 0.3565], ["Ga", "2e", 0.658, 0.25, 0.895], ["V", "2e", 0.2509, 0.25, 0.7668], ["V", "2e", 0.4633, 0.25, 0.3785], ["S", "2e", 0.0495, 0.25, 0.8152], ["S", "2e", 0.25, 0.25, 0.1589], ["S", "2e", 0.4513, 0.25, 0.7155], ["S", "2e", 0.6539, 0.25, 0.5696], ["S", "2e", 0.6451, 0.25, 0.0859], ["S", "2e", 0.8537, 0.25, 0.3943]], "relaxed_in": "r²SCAN+rVV10", "starting_structure": "a calculated one from the Open Quantum Materials Database"}, "values": {"mean_charges_e": {"Bi": 1.34, "Ga": 1.31, "V": 1.53, "S": -0.95}, "charges_of_unlike_sites_e": {"V1": 1.56, "V2": 1.5, "S1": -0.82, "S2": -0.93, "S3": -1.02, "S4": -1.02, "S5": -0.94, "S6": -0.99}, "mean_basin_volumes_Å3": {"Bi": 21.6, "Ga": 12.4, "V": 9.8, "S": 25.0}}, "ground_state": {"method": "r²SCAN+rVV10", "program": "our DFT code", "energy_above_hull_meV_per_atom": 38, "magnetic_order": "antiferromagnetic"}, "notes_on_the_results": {"notes": ["The remaining notes are on the crystal's structure and ground state.", "The ground state's band edges weren't searched for again with spin–orbit coupling, so its gap with that may be too wide."]}, "run_times": {"this_property": ["Our DFT code, r²SCAN+rVV10 single point with Bader charges (40 atoms, 60 k-points, spin-polarised): 1.7 min on 16 vCPUs (AMD EPYC)."]}}